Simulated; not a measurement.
{"formula": "TaNbW2", "space_group": "F-43m", "property": "relaxed structure and formation energy", "method": {"name": "r²SCAN", "program": "dft", "known_error": "On alloys and other crystals with few anions or none in our tests, it missed measured formation enthalpies by 0.05 eV per atom and volumes by 1.5% on average. Its competing phases and elements may have used any of our builds. Put on one zero, their energies agreed within 0.13 meV per atom in nine of ten, but about one magnetic run in fifty ended in another state."}, "notes": ["A learned potential took the relaxation's first steps, and DFT finished it. No distortion of lower symmetry was looked for, except any that an order of spins or orbitals brings, so the crystal may be unstable against one.", "The values with spin–orbit coupling rest on a further run, with no atom moved. All the others leave it out.", "The hull is built from a list of measured and predicted phases of these elements, in the same method. Most of those were relaxed by a learned potential and then loosely by DFT, which in a few left the potential's cell as it was.", "In our tests the cohesive energies of 22 transition metals missed by 0.4 eV per atom on average, and a compound carries its elements' errors in proportion.", "The states at the Fermi level are averaged over about 0.1 eV.", "A label such as W1 counts that element's sites, in the structure's order.", "The formation energy is relative to bcc Ta, bcc Nb and bcc W.", "Our list of phases has no other structure of this formula, so none was compared."], "values": {"formation_energy_eV_per_atom": -0.063, "energy_above_hull_meV_per_atom": 27, "cohesive_energy_eV_per_atom": 7.64, "band_gap_eV": 0.0, "states_at_fermi_level_per_eV_per_atom": 0.73, "unenhanced_sommerfeld_coefficient_mJ_per_K2_per_mol_of_atoms": 1.73, "density_g_per_cm3": 15.9, "volume_Å3_per_atom": 16.75, "magnetic_order": "none", "formation_energy_with_spin_orbit_eV_per_atom": -0.056, "band_gap_with_spin_orbit_eV": 0.0, "states_at_fermi_level_with_spin_orbit_per_eV_per_atom": 0.76, "dimensions_of_bonding": 3, "is_polar": false, "nearest_neighbours_Å": {"Nb–W": 2.79, "Ta–Nb": 2.79, "Ta–W": 2.79}, "neighbours": {"Ta": "4 Nb at 2.79 Å and 10 W (4 at 2.79 and 6 at 3.22 Å)", "Nb": "10 W (4 at 2.79 and 6 at 3.22 Å) and 4 Ta at 2.79 Å", "W1": "4 Nb at 2.79 Å, 4 W at 2.79 Å and 6 Ta at 3.22 Å", "W2": "4 Ta at 2.79 Å, 4 W at 2.79 Å and 6 Nb at 3.22 Å"}, "lowest_mixture_of_other_formulas": [{"formula": "TaW2", "space_group": "I4/mmm", "share_of_atoms": 0.75, "formation_energy_eV_per_atom": -0.119, "structure_is_from": "OQMD"}, {"formula": "Nb", "share_of_atoms": 0.25}], "energy_above_that_mixture_meV_per_atom": 27}, "structure": {"cell": {"a": 6.447}, "sites": [["Ta", "4a", 0, 0, 0], ["Nb", "4c", 0.25, 0.25, 0.25], ["W", "4b", 0.5, 0.5, 0.5], ["W", "4d", 0.75, 0.75, 0.75]], "relaxed_in": "r²SCAN", "before_relaxation": {"source": "a calculated one from the Open Quantum Materials Database", "space_group": "F-43m", "cell": {"a": 6.476}, "sites": [["Ta", "4a", 0, 0, 0], ["Nb", "4c", 0.25, 0.25, 0.25], ["W", "4b", 0.5, 0.5, 0.5], ["W", "4d", 0.75, 0.75, 0.75]]}}, "notes_on_the_results": {"notes": ["The relaxed crystal is itself among the listed phases, one from OQMD.", "No lower state came from starting with parallel or opposed spins."]}, "run_times": {"relaxation_and_ground_state": ["The learned potential PET-MAD, first guess at the structure, which DFT may not use (4 atoms): 22 s on 4 vCPUs (AMD EPYC).", "r²SCAN single point, 7 runs: from 5 s (4 atoms, 8×8×8 k-mesh, light settings) to 19 s (8 atoms, 256 k-points, spin-polarised, light settings) on 4 vCPUs (AMD EPYC), summing to 66 s.", "r²SCAN relaxation, 2 runs (4 atoms): 6 s (8×8×8 k-mesh, 4 steps) and 14 s (15×15×15 k-mesh, 5 steps) on 4 vCPUs (AMD EPYC).", "r²SCAN single point with band energies (4 atoms, 9×9×9 k-mesh, bands at 132 k-points): 9 s on 4 vCPUs (AMD EPYC).", "r²SCAN single point with density of states (4 atoms, 13×13×13 k-mesh): 12 s on 4 vCPUs (AMD EPYC).", "r²SCAN+SOC single point with density of states (4 atoms, 13×13×13 k-mesh): 12 s on 16 vCPUs (AMD EPYC).", "Together these used 12 vCPU-minutes."]}}